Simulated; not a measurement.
{"material": "amorphous SiO₂/largely crystalline HfO₂ with an oxide layer of 50% V and 50% Y, at 3.6×10¹⁴ cations/cm²", "family": "thinner and thicker dipole layers between amorphous silica and largely crystalline hafnia", "design": {"dopant": "V", "codopant": "Y", "share": 50, "cations": 4}, "added_cations_1e14_per_cm2": {"V": 1.81, "Y": 1.81}, "method": "Learned potentials made this structure. NEP89 quenched the two films, and PET-MAD relaxed them, and then, with every mass set to 25 u, melted the middle of the stack at 5000 K, held it at 3200 K for 4.5 ps, cooled it to 1400 K in 9 ps and then to 100 K, and relaxed it. r²SCAN at 500 eV (PAW, Γ point, dipole correction) then relaxed it for up to 12 steps, towards 0.12 eV/Å. Atoms tagged 0 stayed where the potentials put them, and those tagged 2 moved as one body. The undoped stacks' and crystalline oxides' values were calculated beforehand in the DFT code, with the same PAW files. A threshold shift is the vacuum step of a blank, which is the same stack with a layer of HfO₂, less this stack's. The blank's layer has as many cations as this one. What HSE06 adds to the blank is taken from a blank with eight. No cell was tested for whether bonds still join the silica to the hafnia.", "check_against_measurements": "At this dose the method failed its check. With La, Al and Y, mean shifts from the blank were 0.165 V off, where predicting no shift gives 0.166, though the three came out in the measured order. From the stack with no layer, which wasn't the check's zero, they were 0.05 V off. The measured values were interpolated or scaled from other doses, and the other elements and quantities are unchecked at this one. No measured shift was compared for V. Measured with Y alone, in other stacks: −0.14 V for 0.1 nm of its oxide, and −0.22 V for 0.7 nm (Zheng et al., IEEE Transactions on Electron Devices, 2022).", "limits": "There is no silicon channel, gate metal or fixed charge, and the layer was put at the interface by hand. The potentials have no explicit long-range electrostatics. PET-MAD's energies favour large dipoles more than r²SCAN's do, so it probably exaggerates differences between layers. The slab's free faces can set its gap. The melt's height is fixed by an assumed volume for each oxide, which the added thickness mostly repeats.", "note": "This is one small glass. Its step scatters from glass to glass by 0.6 to 1.2 V, depending on the layer, so only the mean of many is a prediction. A state's shares are as the DFT code divides it among the atoms, and another division would give other shares.", "zero_of_the_shifts": "The blank only adds HfO₂ to HfO₂, which should shift nothing, yet its vacuum step lies 0.21 ± 0.05 V from that of the stack with no layer, for an unknown cause. So the zero of these shifts is unsure by about that much, and those from the blank were mostly more negative than the measured ones. This layer's mean shift is negative from the blank and positive from the stack with no layer, so the calculation doesn't show which way it moves a threshold.", "threshold_shift_of_all_cells_V": {"mean": -0.202, "standard_error": 0.075, "cells": 128, "mean_from_the_stack_with_no_layer": 0.011}, "r2SCAN": {"vacuum_step_hafnia_less_silica_eV": -1.219, "slab_gap_eV": 2.344, "highest_filled_state_shares": {"Si": 0.0, "O": 0.95, "Hf": 0.05, "V": 0.0, "Y": 0.0}, "lowest_empty_state_shares": {"Si": 0.0, "O": 0.28, "Hf": 0.02, "V": 0.7, "Y": 0.0}, "threshold_shift_V": -0.645, "largest_force_left_eV_per_angstrom": 0.072, "dopants": {"V": {"effective_coordination_number": 3.56, "oxygen_bond_angstrom": 1.694, "share_of_its_oxygens_on_Si": 0.0, "share_of_its_oxygens_on_Hf": 0.71}, "Y": {"effective_coordination_number": 5.16, "oxygen_bond_angstrom": 2.289, "share_of_its_oxygens_on_Si": 0.1, "share_of_its_oxygens_on_Hf": 0.8}}, "Si_O_Si_bridges": 47, "oxygens_on_one_Si": 2, "O_O_bonds": 0}, "structure_from_the_learned_potentials": {"cell_angstrom": [10.5, 10.5, 28.0], "elements": "Si O Si O O O O O O Si O O O O Si Si O Si O Si O O O O Si O Si Si O O Si O O Si Si Si O O O Si O Si O O O Si Si Si Si O O O O O O O O O O O Si Si O O Si O O Si O O O O Hf O O O O O O O O O O O Hf Hf Hf O Hf O O O O O Hf Hf O O Hf O Hf O O O Hf O O O O Hf Hf O O Hf O O O O Hf Hf O O Hf Hf O O Hf O O Hf O O O Hf Hf O O O Hf O Hf O Hf O O V Y O Y O V O O O O O", "tags": "111010101100101011100001100001100000100110101101111001101110001000011100111121222112111212221112212122221211222122212111211211122111122112212222111111111111", "positions_angstrom": [[5.384, 9.373, 11.458], [10.293, 0.722, 10.138], [2.516, 9.09, 11.433], [9.895, 1.526, 6.143], [3.817, 4.69, 15.317], [2.95, 8.216, 5.421], [5.433, 8.49, 10.079], [3.954, 6.67, 8.846], [8.59, 1.648, 11.845], [9.017, 0.3, 11.053], [7.539, 0.433, 5.375], [5.524, 9.154, 5.346], [1.541, 7.786, 11.654], [8.316, 4.594, 7.787], [8.06, 8.566, 12.884], [4.426, 3.384, 8.669], [3.708, 1.798, 12.324], [7.265, 4.429, 8.992], [1.729, 2.244, 10.602], [0.412, 2.685, 6.686], [1.203, 8.597, 7.332], [1.874, 0.763, 8.311], [1.94, 2.366, 6.27], [7.583, 5.695, 10.02], [8.497, 5.768, 11.381], [10.326, 4.081, 6.121], [7.068, 9.426, 5.816], [8.041, 10.284, 8.416], [0.317, 2.795, 8.315], [8.137, 7.012, 12.348], [2.115, 1.623, 12.08], [9.375, 7.399, 7.367], [2.1, 6.208, 6.915], [9.219, 7.242, 5.749], [4.06, 9.236, 6.076], [2.875, 1.327, 7.121], [1.497, 2.429, 13.323], [3.12, 4.274, 8.341], [8.546, 5.795, 5.424], [7.695, 2.96, 11.55], [6.214, 2.705, 12.138], [1.636, 7.568, 6.143], [8.298, 4.344, 12.163], [5.764, 4.244, 8.316], [7.588, 3.14, 9.933], [4.998, 1.94, 11.402], [8.265, 1.59, 6.252], [4.163, 8.265, 9.087], [0.683, 6.955, 10.533], [4.567, 2.889, 10.178], [7.86, 10.268, 10.006], [0.289, 7.352, 5.216], [3.415, 0.221, 6.077], [10.103, 5.954, 11.185], [2.895, 8.989, 9.842], [9.588, 9.929, 8.08], [1.888, 3.026, 16.719], [4.021, 9.825, 15.185], [9.131, 9.567, 12.116], [7.849, 1.303, 7.83], [10.303, 8.498, 8.13], [2.657, 5.803, 8.39], [1.55, 6.039, 9.536], [7.112, 9.356, 7.448], [8.732, 4.411, 6.243], [4.313, 8.902, 7.627], [8.168, 8.371, 5.215], [0.9, 1.628, 9.339], [1.838, 10.481, 11.95], [10.41, 8.085, 9.675], [4.19, 2.051, 7.766], [7.878, 3.098, 5.75], [4.213, 9.839, 17.606], [1.765, 7.645, 14.445], [0.635, 5.914, 19.082], [9.874, 8.44, 16.77], [0.723, 4.254, 22.784], [0.69, 3.197, 18.905], [4.224, 4.254, 22.784], [0.724, 9.503, 22.785], [9.476, 1.844, 20.775], [4.352, 0.684, 19.148], [0.759, 4.947, 15.25], [7.724, 9.502, 22.784], [0.684, 9.97, 17.474], [4.425, 4.765, 17.198], [6.032, 7.374, 18.627], [4.225, 9.502, 22.784], [2.486, 7.136, 18.696], [5.975, 9.82, 20.965], [5.973, 1.846, 20.775], [9.475, 9.819, 20.964], [5.622, 0.827, 16.896], [7.783, 5.971, 19.136], [0.606, 4.579, 17.365], [2.474, 8.352, 22.355], [4.221, 7.062, 22.722], [2.455, 5.653, 17.37], [9.475, 3.103, 22.357], [7.61, 0.758, 18.981], [4.225, 5.687, 21.254], [7.726, 4.253, 22.785], [7.727, 7.061, 22.725], [4.226, 1.812, 22.732], [9.544, 7.325, 18.62], [2.474, 4.571, 20.966], [1.147, 10.024, 15.304], [2.488, 0.496, 17.382], [9.475, 4.567, 20.962], [5.975, 3.102, 22.358], [9.475, 8.351, 22.356], [7.866, 8.43, 18.554], [0.724, 7.061, 22.729], [4.226, 0.44, 21.259], [2.469, 7.098, 20.771], [4.317, 5.939, 19.071], [0.725, 1.812, 22.73], [9.332, 3.42, 17.14], [7.724, 4.614, 17.608], [2.266, 3.576, 14.865], [2.476, 1.85, 20.776], [7.684, 3.257, 19.077], [9.375, 1.988, 18.645], [2.474, 3.104, 22.359], [9.522, 0.576, 17.133], [4.149, 8.411, 18.973], [2.38, 2.088, 18.628], [5.976, 4.57, 20.966], [5.975, 7.095, 20.773], [5.992, 2.06, 18.633], [6.107, 5.987, 17.144], [0.64, 0.692, 19.133], [4.08, 3.182, 18.497], [7.726, 0.437, 21.257], [0.724, 5.689, 21.255], [2.55, 8.47, 16.918], [6.302, 0.828, 14.263], [7.725, 1.811, 22.727], [0.726, 0.44, 21.258], [5.841, 8.736, 17.084], [7.727, 5.686, 21.255], [9.478, 7.095, 20.773], [5.974, 8.352, 22.355], [2.476, 9.823, 20.967], [3.96, 8.994, 12.198], [2.405, 8.972, 15.218], [7.848, 9.638, 16.702], [9.406, 5.961, 17.013], [10.163, 6.996, 15.102], [6.14, 3.466, 17.072], [4.99, 0.894, 15.188], [8.443, 8.462, 14.458], [6.562, 9.049, 12.498], [3.934, 2.136, 14.931], [5.398, 0.428, 10.989], [0.805, 8.457, 18.858]]}, "structure_after_r2SCAN": {"cell_angstrom": [10.5, 10.5, 28.0], "elements": "Si O Si O O O O O O Si O O O O Si Si O Si O Si O O O O Si O Si Si O O Si O O Si Si Si O O O Si O Si O O O Si Si Si Si O O O O O O O O O O O Si Si O O Si O O Si O O O O Hf O O O O O O O O O O O Hf Hf Hf O Hf O O O O O Hf Hf O O Hf O Hf O O O Hf O O O O Hf Hf O O Hf O O O O Hf Hf O O Hf Hf O O Hf O O Hf O O O Hf Hf O O O Hf O Hf O Hf O O V Y O Y O V O O O O O", "tags": "111010101100101011100001100001100000100110101101111001101110001000011100111121222112111212221112212122221211222122212111211211122111122112212222111111111111", "positions_angstrom": [[5.322, 9.404, 11.423], [10.27, 0.727, 10.159], [2.506, 9.049, 11.392], [9.895, 1.526, 6.143], [3.103, 4.22, 15.319], [2.95, 8.216, 5.421], [5.42, 8.553, 10.03], [3.954, 6.67, 8.846], [8.511, 1.609, 11.856], [8.991, 0.277, 11.067], [7.539, 0.433, 5.375], [5.524, 9.154, 5.346], [1.529, 7.759, 11.65], [8.316, 4.594, 7.787], [7.989, 8.533, 12.843], [4.426, 3.384, 8.669], [3.563, 1.98, 12.365], [7.257, 4.413, 8.985], [1.74, 2.241, 10.53], [0.412, 2.685, 6.686], [1.203, 8.597, 7.332], [1.874, 0.763, 8.311], [1.94, 2.366, 6.27], [7.558, 5.678, 10.012], [8.489, 5.728, 11.354], [10.326, 4.081, 6.121], [7.068, 9.426, 5.816], [8.041, 10.284, 8.416], [0.317, 2.795, 8.315], [8.132, 6.957, 12.342], [2.023, 1.602, 12.007], [9.375, 7.399, 7.367], [2.1, 6.208, 6.915], [9.219, 7.242, 5.749], [4.06, 9.236, 6.076], [2.875, 1.327, 7.121], [1.104, 2.254, 13.136], [3.12, 4.274, 8.341], [8.546, 5.795, 5.424], [7.636, 2.93, 11.553], [6.162, 2.698, 12.182], [1.636, 7.568, 6.143], [8.27, 4.315, 12.154], [5.764, 4.244, 8.316], [7.547, 3.124, 9.938], [4.89, 1.996, 11.464], [8.265, 1.59, 6.252], [4.15, 8.262, 9.073], [0.67, 6.932, 10.527], [4.556, 2.926, 10.192], [7.84, 10.264, 10.004], [0.289, 7.352, 5.216], [3.415, 0.221, 6.077], [10.085, 5.908, 11.136], [2.858, 8.954, 9.802], [9.588, 9.929, 8.08], [1.149, 2.551, 16.738], [3.217, 9.254, 15.152], [9.103, 9.535, 12.129], [7.849, 1.303, 7.83], [10.303, 8.498, 8.13], [2.657, 5.803, 8.39], [1.546, 6.027, 9.531], [7.112, 9.356, 7.448], [8.732, 4.411, 6.243], [4.313, 8.902, 7.627], [8.168, 8.371, 5.215], [0.876, 1.612, 9.319], [1.862, 10.455, 11.877], [10.407, 8.075, 9.673], [4.19, 2.051, 7.766], [7.878, 3.098, 5.75], [3.429, 9.28, 17.574], [0.953, 7.104, 14.419], [-0.179, 5.364, 19.062], [9.024, 7.947, 16.871], [-0.068, 3.682, 22.773], [-0.101, 2.659, 18.9], [3.434, 3.683, 22.774], [-0.067, 8.932, 22.774], [8.685, 1.273, 20.764], [3.598, 0.105, 19.117], [-0.017, 4.483, 15.283], [6.933, 8.931, 22.773], [-0.091, 9.428, 17.483], [3.636, 4.219, 17.228], [5.229, 6.812, 18.634], [3.435, 8.931, 22.774], [1.684, 6.606, 18.7], [5.184, 9.249, 20.954], [5.182, 1.276, 20.764], [8.685, 9.248, 20.953], [4.87, 0.266, 16.823], [6.988, 5.391, 19.127], [-0.189, 4.063, 17.348], [1.683, 7.781, 22.344], [3.43, 6.491, 22.711], [1.68, 5.127, 17.384], [8.684, 2.532, 22.346], [6.816, 0.165, 18.888], [3.434, 5.116, 21.244], [6.936, 3.682, 22.774], [6.936, 6.49, 22.714], [3.435, 1.242, 22.721], [8.738, 6.776, 18.631], [1.683, 4.0, 20.955], [0.343, 9.476, 15.312], [1.71, -0.041, 17.371], [8.685, 3.996, 20.951], [5.184, 2.531, 22.347], [8.685, 7.78, 22.345], [7.051, 7.874, 18.686], [-0.066, 6.49, 22.718], [3.435, -0.131, 21.248], [1.678, 6.527, 20.76], [3.536, 5.381, 19.073], [-0.065, 1.241, 22.72], [8.554, 2.906, 17.136], [6.926, 4.066, 17.591], [1.537, 3.188, 14.876], [1.686, 1.279, 20.766], [6.891, 2.681, 19.05], [8.626, 1.488, 18.641], [1.684, 2.533, 22.348], [8.812, 0.115, 17.141], [3.341, 7.86, 18.953], [1.586, 1.551, 18.607], [5.185, 3.999, 20.956], [5.185, 6.524, 20.762], [5.182, 1.512, 18.608], [5.307, 5.438, 17.141], [-0.123, 0.148, 19.137], [3.306, 2.624, 18.538], [6.935, -0.134, 21.246], [-0.067, 5.118, 21.244], [1.738, 7.925, 16.907], [5.327, 0.466, 14.067], [6.934, 1.24, 22.716], [-0.065, -0.132, 21.247], [5.074, 8.19, 17.118], [6.936, 5.115, 21.244], [8.687, 6.524, 20.762], [5.184, 7.781, 22.344], [1.685, 9.252, 20.957], [3.937, 8.918, 12.157], [1.594, 8.419, 15.21], [7.031, 9.272, 17.003], [8.578, 5.452, 16.989], [9.337, 6.576, 15.12], [5.333, 2.912, 17.07], [4.144, 0.364, 15.135], [8.129, 8.336, 14.426], [6.544, 9.052, 12.377], [3.018, 1.558, 15.015], [5.234, 0.474, 11.026], [0.026, 7.912, 18.88]]}, "run_times": ["melt and quench of 2 cells with the learned potential PET-MAD, 64 runs (156 atoms): 1,928 to 7,287 s each on 4 vCPUs (AMD EPYC, Intel Xeon).", "r²SCAN relaxation, 128 runs (156 atoms): 80 to 894 s each on 16 vCPUs (AMD EPYC, Intel Xeon).", "HSE06 single point, 4 runs (156 atoms): 507 to 569 s each on 16 vCPUs (AMD EPYC)."]}